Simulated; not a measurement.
{"material": "amorphous SiO₂/largely crystalline HfO₂ with an oxide layer of 50% Be and 50% Sn", "family": "dipole layers between amorphous silica and largely crystalline hafnia", "design": {"dopant": "Sn", "codopant": "Be", "share": 50}, "added_cations_1e14_per_cm2": {"Be": 3.63, "Sn": 3.63}, "method": "Learned potentials made this structure. NEP89 quenched the two films, and PET-MAD relaxed them, and then, with every mass set to 25 u, melted the middle of the stack at 5000 K, held it at 3200 K for 4.5 ps, cooled it to 1400 K in 9 ps and then to 100 K, and relaxed it. r²SCAN at 500 eV (PAW, Γ point, dipole correction) then relaxed it for up to 12 steps, towards 0.12 eV/Å. Atoms tagged 0 stayed where the potentials put them, and those tagged 2 moved as one body. The undoped stacks' and crystalline oxides' values were calculated beforehand in the DFT code, with the same PAW files. A threshold shift is the vacuum step of a blank, which is the same stack with a layer of HfO₂, less this stack's.", "check_against_measurements": "This method missed its check: for six elements, differences between mean shifts were 0.32 V off, where 0.25 was allowed and predicting no change gives 0.44. That supports a large change's direction, and not its size. The other quantities are unchecked. No measured shift was compared for Be. No measured shift was compared for Sn.", "limits": "There is no silicon channel, gate metal or fixed charge, and the layer was put at the interface by hand. The potentials have no explicit long-range electrostatics. PET-MAD's energies favour large dipoles more than r²SCAN's do, so it probably exaggerates differences between layers. The slab's free faces can set its gap. The melt's height is fixed by an assumed volume for each oxide, which the added thickness mostly repeats.", "note": "This is one small glass. Its step scatters from glass to glass by 0.6 to 1.2 V, depending on the layer, so only the mean of many is a prediction. A state's shares are as the DFT code divides it among the atoms, and another division would give other shares.", "zero_of_the_shifts": "The blank only adds HfO₂ to HfO₂, which should shift nothing, yet its vacuum step lies 0.26 ± 0.05 V from that of the stack with no layer, for an unknown cause. So the zero of these shifts is unsure by about that much, and those from the blank were mostly more negative than the measured ones.", "threshold_shift_of_all_cells_V": {"mean": -0.002, "standard_error": 0.074, "cells": 120, "mean_from_the_stack_with_no_layer": 0.257}, "r2SCAN": {"vacuum_step_hafnia_less_silica_eV": -1.045, "slab_gap_eV": 1.406, "highest_filled_state_shares": {"O": 0.96, "Si": 0.0, "Hf": 0.04, "Be": 0.0, "Sn": 0.0}, "lowest_empty_state_shares": {"O": 0.54, "Si": 0.03, "Hf": 0.01, "Be": 0.02, "Sn": 0.4}, "threshold_shift_V": -0.817, "largest_force_left_eV_per_angstrom": 0.466, "dopants": {"Be": {"effective_coordination_number": 3.2, "oxygen_bond_angstrom": 1.606, "share_of_its_oxygens_on_Si": 0.69, "share_of_its_oxygens_on_Hf": 0.31}, "Sn": {"effective_coordination_number": 4.83, "oxygen_bond_angstrom": 2.04, "share_of_its_oxygens_on_Si": 0.41, "share_of_its_oxygens_on_Hf": 0.65}}, "Si_O_Si_bridges": 39, "oxygens_on_one_Si": 20, "O_O_bonds": 0}, "structure_from_the_learned_potentials": {"cell_angstrom": [10.5, 10.5, 28.0], "elements": "O O O O Si O Si O O O O O Si O O Si Si Si O Si Si O O O Si O Si O O Si O O O Si O O O O O Si Si O O Si O O O O O Si Si O O O O O O Si Si O Si O O O Si Si O O Si O O Si O Hf Hf O O O O O O O O O O O O Hf O O Hf Hf O O O Hf Hf O O Hf O Hf Hf O Hf Hf Hf Hf O O Hf O Hf O O O O O O O O O O Hf O O O O Hf Hf Hf Hf O O O O Hf O Hf O O Hf O O O O Be Sn O O Be O O Sn Be O O Be O Sn O Sn O O", "tags": "01001111001000010100011011110001001000001110110010001011111100011010110121211222221112211222122211121112112111222212111121112122211212222221211111111111111111111111", "positions_angstrom": [[7.958, 3.794, 7.458], [6.213, 8.746, 9.868], [5.118, 6.359, 5.158], [9.864, 5.05, 5.908], [3.06, 9.382, 9.449], [0.498, 3.243, 9.492], [1.493, 3.45, 14.49], [7.99, 0.825, 9.892], [9.252, 0.925, 7.61], [0.346, 1.408, 5.477], [1.856, 2.791, 15.963], [6.62, 9.999, 7.472], [1.799, 3.466, 8.421], [5.679, 4.941, 7.247], [5.818, 0.955, 5.299], [10.039, 6.679, 11.851], [1.825, 1.175, 6.154], [5.252, 8.127, 11.055], [1.164, 7.209, 6.365], [4.845, 2.131, 5.85], [5.746, 4.946, 5.614], [6.284, 3.585, 9.502], [4.55, 3.772, 11.523], [1.703, 10.051, 6.16], [0.418, 3.362, 11.122], [1.594, 5.037, 14.708], [9.659, 7.905, 15.739], [7.196, 4.695, 11.597], [5.318, 7.782, 7.488], [0.31, 5.913, 6.939], [3.46, 8.271, 5.813], [1.837, 4.088, 11.582], [8.858, 8.914, 8.639], [5.643, 9.071, 8.421], [3.672, 8.362, 10.578], [2.117, 8.838, 8.239], [7.311, 4.863, 5.15], [4.976, 3.59, 5.098], [1.847, 2.175, 7.442], [2.095, 8.552, 6.64], [9.128, 7.371, 9.198], [1.157, 9.883, 12.348], [8.266, 0.17, 12.459], [9.296, 1.217, 5.98], [9.23, 6.414, 16.586], [3.123, 3.741, 9.257], [4.357, 10.012, 8.739], [9.771, 6.56, 7.965], [8.609, 7.341, 12.431], [6.4, 3.652, 7.931], [5.002, 7.804, 5.888], [8.697, 2.614, 5.404], [7.862, 6.582, 9.726], [8.28, 0.032, 5.431], [10.335, 0.004, 9.965], [6.615, 2.148, 11.704], [3.202, 6.509, 16.2], [9.063, 0.008, 8.96], [8.071, 1.413, 11.417], [10.262, 7.366, 10.391], [6.719, 10.214, 5.835], [3.318, 1.574, 5.576], [5.481, 2.404, 7.36], [0.967, 1.81, 11.605], [0.97, 0.304, 11.041], [8.514, 4.124, 5.962], [2.332, 0.107, 10.176], [6.064, 8.851, 5.21], [6.11, 3.597, 11.098], [9.9, 4.997, 11.741], [1.253, 4.799, 7.672], [1.684, 6.024, 16.022], [6.31, 2.263, 21.078], [8.754, 9.019, 18.816], [7.775, 2.261, 22.471], [4.844, 9.122, 16.866], [7.929, 4.695, 18.819], [1.057, 5.764, 21.081], [1.057, 9.268, 21.078], [1.06, 2.267, 21.088], [9.033, 9.277, 20.88], [3.821, 7.517, 22.837], [6.042, 6.16, 16.813], [9.901, 8.956, 14.395], [0.819, 7.374, 15.575], [6.627, 4.009, 22.9], [3.784, 9.278, 20.882], [7.808, 8.938, 13.409], [7.717, 1.16, 15.294], [3.819, 4.015, 22.848], [5.197, 7.512, 21.371], [7.779, 5.76, 22.47], [4.57, 1.492, 16.569], [1.382, 7.516, 22.89], [9.035, 2.264, 20.889], [5.191, 0.514, 21.37], [7.472, 5.736, 15.346], [9.835, 8.997, 17.001], [10.34, 7.568, 19.275], [10.441, 0.517, 21.373], [2.03, 1.299, 18.104], [4.766, 7.531, 15.501], [4.056, 9.139, 18.716], [6.632, 7.512, 22.896], [6.251, 5.895, 18.74], [6.327, 0.25, 16.409], [7.78, 9.265, 22.467], [4.566, 2.362, 18.55], [10.11, 0.156, 19.063], [2.227, 8.902, 18.224], [2.529, 5.764, 22.467], [6.306, 9.263, 21.081], [2.528, 2.265, 22.475], [9.067, 4.016, 22.844], [10.343, 3.963, 19.193], [1.375, 0.514, 22.899], [1.658, 10.291, 15.596], [0.982, 5.287, 17.299], [4.788, 0.447, 19.248], [7.858, 3.913, 16.459], [9.066, 0.513, 22.845], [3.548, 8.465, 14.131], [5.439, 4.06, 19.271], [9.627, 5.887, 18.546], [6.624, 0.514, 22.896], [9.845, 2.383, 17.017], [3.817, 0.517, 22.844], [1.379, 4.018, 22.902], [10.444, 7.517, 21.368], [8.309, 2.858, 18.27], [1.412, 8.65, 13.83], [10.443, 4.013, 21.376], [8.083, 7.733, 15.136], [9.034, 5.766, 20.884], [9.071, 7.518, 22.837], [3.787, 5.762, 20.884], [2.528, 9.268, 22.465], [3.784, 2.269, 20.889], [5.191, 4.01, 21.375], [3.112, 3.652, 18.289], [6.308, 5.76, 21.085], [1.29, 3.18, 17.912], [5.065, 7.482, 19.268], [5.7, 8.996, 12.377], [9.134, 2.736, 11.578], [2.734, 2.625, 13.785], [8.565, 4.237, 12.305], [8.859, 2.755, 15.14], [0.051, 2.876, 14.085], [8.248, 4.324, 13.944], [4.831, 9.535, 13.65], [7.849, 7.191, 18.845], [6.137, 9.415, 14.724], [0.942, 10.225, 17.577], [6.989, 6.103, 10.859], [5.955, 6.468, 14.325], [6.615, 1.952, 17.943], [3.148, 4.102, 10.746], [0.792, 7.107, 12.78], [3.635, 1.719, 12.066], [7.322, 9.888, 17.836], [3.055, 1.192, 15.328], [5.592, 6.598, 11.192], [4.159, 0.498, 13.788]]}, "structure_after_r2SCAN": {"cell_angstrom": [10.5, 10.5, 28.0], "elements": "O O O O Si O Si O O O O O Si O O Si Si Si O Si Si O O O Si O Si O O Si O O O Si O O O O O Si Si O O Si O O O O O Si Si O O O O O O Si Si O Si O O O Si Si O O Si O O Si O Hf Hf O O O O O O O O O O O O Hf O O Hf Hf O O O Hf Hf O O Hf O Hf Hf O Hf Hf Hf Hf O O Hf O Hf O O O O O O O O O O Hf O O O O Hf Hf Hf Hf O O O O Hf O Hf O O Hf O O O O Be Sn O O Be O O Sn Be O O Be O Sn O Sn O O", "tags": "01001111001000010100011011110001001000001110110010001011111100011010110121211222221112211222122211121112112111222212111121112122211212222221211111111111111111111111", "positions_angstrom": [[7.958, 3.794, 7.458], [6.207, 8.669, 9.844], [5.118, 6.359, 5.158], [9.864, 5.05, 5.908], [3.08, 9.37, 9.433], [0.579, 3.198, 9.566], [1.613, 3.688, 14.556], [8.046, 0.768, 9.903], [9.252, 0.925, 7.61], [0.346, 1.408, 5.477], [1.89, 2.928, 15.957], [6.62, 9.999, 7.472], [1.799, 3.466, 8.421], [5.679, 4.941, 7.247], [5.818, 0.955, 5.299], [10.122, 6.594, 11.866], [1.825, 1.175, 6.154], [5.225, 8.037, 10.995], [1.164, 7.209, 6.365], [4.845, 2.131, 5.85], [5.746, 4.946, 5.614], [6.266, 3.522, 9.505], [4.528, 3.382, 11.434], [1.703, 10.051, 6.16], [0.372, 3.33, 11.175], [1.797, 5.249, 14.726], [9.824, 8.015, 15.663], [7.175, 4.572, 11.576], [5.318, 7.782, 7.488], [0.31, 5.913, 6.939], [3.46, 8.271, 5.813], [2.022, 3.836, 11.611], [8.858, 8.914, 8.639], [5.643, 9.071, 8.421], [3.645, 8.309, 10.534], [2.117, 8.838, 8.239], [7.311, 4.863, 5.15], [4.976, 3.59, 5.098], [1.847, 2.175, 7.442], [2.095, 8.552, 6.64], [9.119, 7.354, 9.205], [1.152, 9.683, 12.199], [8.308, -0.044, 12.423], [9.296, 1.217, 5.98], [9.477, 6.443, 16.303], [3.162, 3.795, 9.174], [4.357, 10.012, 8.739], [9.771, 6.56, 7.965], [8.711, 7.056, 12.59], [6.4, 3.652, 7.931], [5.002, 7.804, 5.888], [8.697, 2.614, 5.404], [7.875, 6.545, 9.764], [8.28, 0.032, 5.431], [10.439, 0.046, 9.868], [6.721, 2.007, 11.736], [3.47, 6.619, 16.188], [9.094, -0.005, 8.93], [8.15, 1.237, 11.459], [10.24, 7.333, 10.42], [6.719, 10.214, 5.835], [3.318, 1.574, 5.576], [5.481, 2.404, 7.36], [1.117, 1.682, 11.696], [1.032, 0.18, 10.989], [8.514, 4.124, 5.962], [2.477, 0.172, 10.222], [6.064, 8.851, 5.21], [6.18, 3.38, 11.085], [10.035, 4.846, 11.667], [1.253, 4.799, 7.672], [1.927, 6.192, 16.077], [6.511, 2.31, 20.919], [8.917, 9.081, 18.697], [7.976, 2.308, 22.312], [5.088, 9.217, 16.773], [8.08, 4.746, 18.765], [1.258, 5.811, 20.922], [1.258, 9.315, 20.919], [1.261, 2.314, 20.929], [9.234, 9.324, 20.721], [4.022, 7.564, 22.678], [6.213, 6.167, 16.572], [10.066, 8.824, 14.238], [1.08, 7.543, 15.625], [6.828, 4.056, 22.741], [3.985, 9.325, 20.722], [7.673, 8.733, 13.421], [7.894, 1.272, 15.149], [4.02, 4.062, 22.688], [5.398, 7.559, 21.212], [7.98, 5.808, 22.31], [4.757, 1.616, 16.34], [1.583, 7.563, 22.731], [9.236, 2.312, 20.73], [5.392, 0.561, 21.211], [7.724, 5.899, 15.235], [10.001, 9.103, 16.901], [10.508, 7.609, 19.102], [10.642, 0.564, 21.214], [2.331, 1.269, 17.719], [4.982, 7.708, 15.414], [4.259, 9.182, 18.61], [6.833, 7.559, 22.737], [6.414, 5.932, 18.549], [6.532, 0.396, 16.316], [7.98, 9.312, 22.308], [4.755, 2.422, 18.429], [10.369, 0.221, 18.949], [2.446, 8.895, 18.076], [2.73, 5.811, 22.308], [6.508, 9.31, 20.922], [2.729, 2.312, 22.316], [9.268, 4.063, 22.685], [10.466, 4.006, 19.07], [1.576, 0.561, 22.74], [1.735, 10.344, 15.416], [1.188, 5.365, 17.283], [5.008, 0.5, 19.068], [8.148, 4.102, 16.403], [9.267, 0.56, 22.686], [3.665, 8.545, 14.066], [5.602, 4.124, 19.095], [9.783, 5.936, 18.4], [6.825, 0.561, 22.737], [9.979, 2.388, 16.969], [4.018, 0.564, 22.684], [1.58, 4.065, 22.743], [10.645, 7.564, 21.209], [8.493, 2.912, 18.267], [1.542, 8.558, 13.744], [10.644, 4.06, 21.217], [8.128, 8.072, 15.348], [9.235, 5.814, 20.725], [9.272, 7.565, 22.678], [3.988, 5.808, 20.725], [2.729, 9.315, 22.306], [3.985, 2.316, 20.73], [5.392, 4.057, 21.216], [3.242, 3.659, 18.242], [6.509, 5.807, 20.926], [1.439, 3.202, 17.9], [5.291, 7.529, 19.098], [5.662, 8.935, 12.281], [9.257, 2.579, 11.604], [2.956, 2.939, 13.936], [8.579, 4.211, 12.302], [9.037, 2.856, 15.124], [0.23, 3.097, 14.004], [8.343, 4.349, 13.864], [4.798, 9.62, 13.458], [8.046, 7.239, 18.544], [6.077, 9.692, 14.536], [1.138, 10.193, 17.466], [6.935, 5.993, 10.8], [6.365, 6.955, 14.102], [6.785, 2.078, 17.754], [3.252, 4.097, 10.611], [0.944, 6.958, 12.716], [3.132, 2.063, 12.183], [7.548, 10.059, 17.748], [3.074, 1.282, 15.409], [5.52, 6.484, 11.111], [3.839, 0.613, 13.378]]}, "run_times": ["melt and quench of 2 cells with the learned potential PET-MAD, 64 runs (164 atoms): 2,167 to 7,486 s each on 4 vCPUs (AMD EPYC, Intel Xeon).", "r²SCAN relaxation, 128 runs (164 atoms): 135 to 988 s each on 16 vCPUs (AMD EPYC, Intel Xeon).", "HSE06 single point, 4 runs (164 atoms): 730 to 1,393 s each on 16 vCPUs (AMD EPYC, Intel Xeon)."]}